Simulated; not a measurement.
{"formula": "Ca2Mg2As2O", "space_group": "I4/mmm", "property": "large polarons", "method": {"name": "r²SCAN, by Fröhlich's model and Feynman's solution of it, from the band masses, the Born charges and the vibrations at Γ", "program": "dft", "known_error": "In our tests on six simple semiconductors and halides, the electrons' coupling lay within 20% of the value that follows from measurements in five (listed by Devreese, arXiv:cond-mat/0004497) and was half of it in CuCl (whose measured phonon we took from memory), and holes, edges of d or f bands and compounds of Pb, Bi or Po weren't tested."}, "notes": ["Spin–orbit coupling is left out. Where an edge is made of the levels of As, other than s levels, it can change that carrier's mass severalfold, and the other values change with the mass.", "Masses are in electron masses, at the polar phonons' energy from each band edge, and α is the Fröhlich coupling. The model leaves out short-range forces, which can trap a carrier whatever its α.", "Here k is in the reciprocal vectors of the cell that is given.", "The remaining notes are on the crystal's structure and ground state.", "The gap in r²SCAN is typically 20 to 30% too narrow, by our tests."], "caution": "Some of these results are doubtful; see the notes after them.", "values": {"electron_frohlich_coupling": 0.789, "electron_polaron_binding_meV": 32, "electron_polaron_mass_m_e": 0.29, "hole_frohlich_coupling": 1.14, "hole_polaron_binding_meV": 46, "hole_polaron_mass_m_e": 0.66, "mean_longitudinal_polar_phonon_meV": 40}, "structure": {"cell": {"a": 4.208, "c": 14.993}, "sites": [["Ca", "4e", 0, 0, 0.1655], ["Mg", "4c", 0, 0.5, 0], ["As", "4e", 0, 0, 0.3698], ["O", "2a", 0, 0, 0]], "relaxed_in": "r²SCAN", "starting_structure": "a calculated one, made by putting other elements into a structure from the Materials Project or the Crystallography Open Database and relaxing it with the learned potential PET-OMat"}, "ground_state": {"method": "r²SCAN", "program": "dft", "energy_above_hull_meV_per_atom": 12, "magnetic_order": "none"}, "notes_on_the_results": {"notes": ["ε∞ is 7.52 and ε₀ is 18.2, and 1/ε∞ − 1/ε₀, as a mean over directions, is 0.0781. The longitudinal polar modes that screen most lie between 29 and 58 meV.", "Electrons, at the zone-boundary point k = (0, 0, 1): the conductivity mass is 0.24, and α uses ⟨√m⟩² = 0.29. Summed over the polar modes, α is 0.79, and with a mean phonon of 40 meV the length √(ħ/2mω) is 18.2 Å. The polaron is bound by 32.1 meV, and its mass is 0.29. With the band's anisotropy, the coupling adds to the polaron's mass, to first order, as α = 0.95 would in a round band. By direction and band, the masses run from about 0.17 to 1.5 or more, so one mass stands for them only roughly.", "Holes, at Γ: the conductivity mass is 0.50, and α uses ⟨√m⟩² = 0.59, over 2 bands. Summed over the polar modes, α is 1.14, and with a mean phonon of 40 meV the length √(ħ/2mω) is 12.6 Å. The polaron is bound by 46.4 meV, and its mass is 0.66. With the band's anisotropy, the coupling adds to the polaron's mass, to first order, as α = 1.44 would in a round band. By direction and band, the masses run from about 0.14 to 6.0 or more, so one mass stands for them only roughly.", "Each band within 0.12 eV of an edge is calculated out to 0.4 Å⁻¹ from it, and interpolated smoothly between the calculated directions. The conductivity mass is from the carriers' mean squared speed in those bands, by Boltzmann's weights. Their kT is set to two fifths of the phonons' energy, so that a parabolic band's current would be carried at that energy.", "For the coupling and the range of masses, a band is taken as a parabola in each direction, which understates α and the polaron's mass where it flattens further out. Where it doesn't reach the phonons' energy, the parabola is fitted where it comes nearest to that, and is rough. In the coupling, a split-off band counts by its Boltzmann factor at 300 K, or is left out if it's over 0.04 eV away and flat in some direction. A polaron's mass is the conductivity mass times the factor that Feynman's whole solution gives for the ellipsoid that best fits its band.", "With so narrow a calculated gap, ε∞ and a light band's mass can be far off, and the polarons' values with them."]}, "run_times": {"this_property": ["r²SCAN DFPT Γ-point phonons, permittivity and Born charges with their ground state (7 atoms, 243 k-points, 576-point k-mesh for the density and further k-points of its own for the field's response): 43 s on 16 vCPUs (AMD EPYC).", "r²SCAN single point with band energies, 2 runs (7 atoms, 64 k-points, bands at 49 k-points): 11 s each on 4 vCPUs (Intel Xeon).", "r²SCAN single point with band energies (7 atoms, 64 k-points, bands at 169 k-points): 31 s on 4 vCPUs (Intel Xeon).", "Together these used 15 vCPU-minutes."]}}